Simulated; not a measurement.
{"formula": "La8Ir3PtAu4", "space_group": "R-3m", "property": "plasma frequency and Fermi velocity", "method": {"name": "r²SCAN", "program": "The DFT code and BoltzTraP2 26.3.1", "known_error": "In our tests on 28 metals, its plasma frequencies missed the measured ones by 13% in the median and were mostly too high, most of all in the magnets Fe and FeSn, at 1.7 and 2.6 times the measured."}, "notes": ["BoltzTraP2 interpolated the bands from 8672 irreducible k-points. The sums over the Fermi surface are at 300 K, without spin–orbit coupling. The plasma frequency is Drude's, unscreened. All electrons are taken to have one mean free path λ, which isn't calculated. Correlations that make electrons heavier are left out."], "structure": {"cell": {"a": 8.506, "c": 21.552}, "sites": [["La", "6c", 0, 0, 0.2399], ["La", "18h", 0.1632, 0.8368, 0.0929], ["Ir", "9d", 0.5, 0, 0.5], ["Pt", "3b", 0, 0, 0.5], ["Au", "3a", 0, 0, 0], ["Au", "9e", 0.5, 0, 0]], "relaxed_in": "r²SCAN", "starting_structure": "a calculated one from the Alexandria database"}, "values": {"plasma_frequency_eV": 3.37, "rms_fermi_velocity_1e5_m_per_s": 4.68, "resistivity_times_mean_free_path_1e-16_ohm_m2": 22.4, "lowest_plasma_frequency_eV": 3.2, "highest_plasma_frequency_eV": 3.7, "resistivity_times_mean_free_path_along_best_axis_1e-16_ohm_m2": 19.4, "resistivity_times_mean_free_path_along_worst_axis_1e-16_ohm_m2": 24.3}, "ground_state": {"method": "r²SCAN", "program": "dft", "energy_above_hull_meV_per_atom": 33, "magnetic_order": "none"}, "notes_on_the_results": {"notes": ["The plasma frequency is 3.20 eV in the ab plane and 3.70 along c, with a root mean square of 3.37. On their own k-mesh, these sums have 0.56 states per eV and atom at the Fermi level.", "The resistivity times λ is 24.3 × 10⁻¹⁶ Ω m² in the ab plane and 19.4 along c, with a harmonic mean of 22.4."]}, "run_times": {"this_property": ["r²SCAN single point with band energies, 30 runs (16 atoms, 5×5×5 k-mesh): from 16 s (bands at 32 k-points) to 93 s (bands at 667 k-points) on 16 vCPUs, summing to 33 min.", "BoltzTraP2, band interpolation and Boltzmann transport, 6 runs (16 atoms, 12 bands): from 4 s (32 irreducible k-points) to 69 s (3,009 irreducible k-points) on 4 vCPUs (AMD EPYC), summing to 1.8 min.", "BoltzTraP2, band interpolation and Boltzmann transport (16 atoms, 12 bands, 8,672 irreducible k-points): 5.8 min on 32 vCPUs (Intel Xeon).", "Together these used 12 vCPU-hours."]}}